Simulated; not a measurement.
{"formula": "Sr2GaMoO6", "space_group": "P2_1/c", "property": "magnetic ground state among collinear orders", "method": {"name": "r²SCAN+U (U = 2.7 eV on Mo)", "program": "dft", "known_error": "On oxides and halides with a U in our tests, it told rightly whether a magnet has a net moment or is an antiferromagnet in 158 of 184, missed measured ordered moments by 0.3 μB on average, and gave an order to 10 of 11 that really have none. Its competing phases and elements may have used one too. Put on one zero, their energies agreed within 0.13 meV per atom in nine of ten, but about one magnetic run in fifty ended in another state."}, "notes": ["The moments are spins alone, and a site's is that within a sphere whose radius is about 0.4 of its atom's shortest bond. That holds only a third to three quarters of a 4d or 5d ion's spin.", "A label such as O1 counts that element's sites, in the structure's order.", "The crystal's structure is within 0.1 Å of space group C2/m.", "The gap in r²SCAN+U may be too narrow, but a U on Mo or W can also open a gap in a crystal that is really a metal.", "A U can give moments to a compound with one d electron that really has none, as it does the metal SrVO₃, and VO₂, whose ions really pair."], "caution": "Some of these results are doubtful; see the notes after them.", "structure": {"cell": {"a": 5.56, "b": 5.528, "c": 9.641, "beta": 125.19}, "sites": [["Sr", "4e", 0.249, 0.0004, 0.7496], ["Ga", "2a", 0, 0, 0], ["Mo", "2d", 0.5, 0, 0.5], ["O", "4e", 0.2235, 0.253, 0.4773], ["O", "4e", 0.2398, 0.7567, 0.4812], ["O", "4e", 0.2883, -0.0014, 0.2477]], "relaxed_in": "r²SCAN+U (U = 2.7 eV on Mo)", "starting_structure": "a calculated one from the Alexandria database"}, "values": {"magnetic_order": "ferromagnetic", "kind_of_order_is_decided_in_this_method": true, "net_moment_μB_per_formula_unit": 1.0, "magnetisation_T": 0.096, "site_moments_μB": {"Mo": 0.53, "O1": 0.03}, "list_of_orders": [{"order": "parallel spins", "energy_meV_per_magnetic_atom": 0}, {"order": "spins opposed in half of the Mo–Mo pairs at 5.53 Å and 1/5 at 5.56 Å", "energy_meV_per_magnetic_atom": 2.1}, {"order": "spins opposed in all of the Mo–Mo pairs at 5.53 Å and 2/5 at 5.56 Å", "energy_meV_per_magnetic_atom": 4.1}, {"order": "spins opposed in none of the Mo–Mo pairs at 5.53 Å and 3/5 at 5.56 Å", "energy_meV_per_magnetic_atom": 4.2}]}, "ground_state": {"method": "r²SCAN+U", "program": "dft", "energy_above_hull_meV_per_atom": 15}, "notes_on_the_results": {"notes": ["By their coarse meshes of k-points, the list's energies can be several meV off.", "This is the lowest state found from ten collinear starts. The list's distances and energies, per Mo, are from rougher runs with fewer k-points, on the structure relaxed from parallel spins. With the two compared states relaxed and with the full k-points, the best other state of short period (spins opposed in all of the pairs at 5.53 Å and 3/5 at 5.56 Å) lies 4.5 meV per Mo higher. An order that turns over less often, as with two layers up and two down, lies closer to parallel spins, at +2.2 meV per Mo with the full k-points, but isn't counted as the best other state. At least one more order whose period is longer than the shortest in its direction lies closer too, and isn't counted either. The list leaves out further states, from +4.3 up.", "The electrons with a U may settle in several states, and this is the lowest that a search found in this cell."]}}